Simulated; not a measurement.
{"formula": "Ca3In2Bi4", "space_group": "Pnnm", "property": "electric field gradients and quadrupole couplings", "method": {"name": "r²SCAN+rVV10", "program": "dft", "known_error": "In our tests on 74 crystals, 83 quadrupole couplings of various elements lay typically 10% from the measured ones, and within 25% four times in five, though small ones can be far off."}, "notes": ["The gradients are for atoms at rest. Vzz is the tensor's principal value of largest size. A coupling is the size of eQVzz/h, for the isotope's tabulated quadrupole moment Q (Stone, IAEA, INDC(NDS)-0833, 2021, and for Bi arXiv:2503.19488). A site's number counts its element's sites in the structure's order. The gradients are calculated with harder PAW data than usual, which can change the gradients at elements other than Bi by about a tenth.", "Spin–orbit coupling is left out, which can move the gradients at and beside In and Bi. In our tests it moved some heavy elements' by next to nothing, and Bi's in Bi₂Se₃ by over half."], "caution": "Some of these results are doubtful; see the notes after them.", "values": {"sites": {"Ca1": {"Vzz_1e21_V_per_m2": 1.45, "asymmetry": 0.6, "isotope": "43Ca", "quadrupole_coupling_size_MHz": 1.43, "highest_NQR_line_MHz": 0.295}, "Ca2": {"Vzz_1e21_V_per_m2": 0.94, "asymmetry": 0.17, "isotope": "43Ca", "quadrupole_coupling_size_MHz": 0.926, "highest_NQR_line_MHz": 0.198}, "In": {"Vzz_1e21_V_per_m2": -4.9, "asymmetry": 0.48, "isotope": "115In", "quadrupole_coupling_size_MHz": 91.4, "highest_NQR_line_MHz": 14.9}, "Bi1": {"Vzz_1e21_V_per_m2": -45.5, "asymmetry": 0.64, "Vzz_axis": "at 86° to its shortest bond (to In)", "isotope": "209Bi", "quadrupole_coupling_size_MHz": 464, "highest_NQR_line_MHz": 74.7}, "Bi2": {"Vzz_1e21_V_per_m2": -65.3, "asymmetry": 0.21, "Vzz_axis": "along c", "isotope": "209Bi", "quadrupole_coupling_size_MHz": 666, "highest_NQR_line_MHz": 111}}}, "structure": {"cell": {"a": 7.034, "b": 17.228, "c": 4.795}, "sites": [["Ca", "2a", 0, 0, 0], ["Ca", "4g", 0.3002, 0.194, 0], ["In", "4g", 0.1459, 0.4101, 0], ["Bi", "4g", 0.2108, 0.824, 0], ["Bi", "4g", 0.2673, 0.5742, 0]], "relaxed_in": "r²SCAN+rVV10", "starting_structure": "a calculated one from the Alexandria database"}, "ground_state": {"method": "r²SCAN+rVV10", "program": "dft", "energy_above_hull_meV_per_atom": 4, "magnetic_order": "none"}, "notes_on_the_results": {"notes": ["By Löwdin's projections, Bi1's p orbital along the axis of Vzz holds 1.46 electrons, and the two across it 1.20 each on average; Bi2's p orbital along the axis of Vzz holds 1.49 electrons, and the two across it 1.15 each on average. These counts move charge from anions to cations, so they compare only between sites with like neighbours, and to about 0.03 electron. In our tests such counts followed large changes of a gradient, but not always those of about 10%.", "At Ca1, Ca2 and In, a coarser mesh of k-points may change the gradient by up to a quarter, or by 0.04 × 10²¹ V/m² where it is small.", "The remaining notes are on the crystal's structure and ground state.", "The ground state's bands, in r²SCAN+rVV10, touch or overlap only slightly, and that functional can close a real gap.", "Spin–orbit coupling takes the ground state's density of states at the Fermi level from 0.03 to 0.10 per eV per atom."]}, "run_times": {"this_property": ["r²SCAN+rVV10 single point with electric field gradients, 2 runs (18 atoms, 800 eV cutoff): 79 s (140 k-points) and 2.0 min (330 k-points) on 16 vCPUs (AMD EPYC).", "r²SCAN+rVV10 single point (18 atoms, 140 k-points): 28 s on 16 vCPUs (AMD EPYC).", "Together these used 60 vCPU-minutes."]}}